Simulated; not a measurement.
{"formula": "PdRhTe4", "space_group": "P2/m", "property": "one free layer's structure and bands, and the energy to peel it off the crystal", "method": {"name": "r²SCAN+rVV10", "program": "dft", "known_error": "In our tests its exfoliation energies lay within the wide scatter of measurements for three crystals and 35% under the one measurement for a fourth, and of gapless layers only graphene has been compared, whose work function it put 0.3 eV too low."}, "notes": ["Energies are for each Å² that the layer has in the crystal.", "The layer's values leave out spin–orbit coupling.", "The shortest contact between the crystal's layers is Te–Te.", "The layer was relaxed with about 14 Å of vacuum between its images, keeping its symmetry, and wasn't tested for distortions or unstable vibrations. Its cell is converged to about 0.3% by its stress, with any steps made between relaxations in fixed cells.", "The space group and the ground state are the bulk crystal's, as are the sizes of the errors in the later notes, though their warnings about the method hold for the layer too."], "structure": {"free_layer": {"layer_group_in_its_standard_setting": "p2/m11", "cell": {"a": 3.817, "b": 6.62, "gamma": 90.0}, "columns": ["element", "x", "y", "height_Å"], "atoms": [["Pd", 0.0, 0.0, 0.0], ["Rh", 0.5, 0.5, 0.0], ["Te", 0.0, 0.3385, -1.493], ["Te", 0.5, 0.8281, -1.488], ["Te", 0.5, 0.1719, 1.488], ["Te", 0.0, 0.6615, 1.493]], "relaxed_in": "r²SCAN+rVV10"}, "bulk_crystal": {"cell": {"a": 5.249, "b": 4.007, "c": 6.938, "beta": 90.92}, "sites": [["Pd", "1a", 0, 0, 0], ["Rh", "1f", 0, 0.5, 0.5], ["Te", "2m", 0.2606, 0, 0.3476], ["Te", "2n", 0.2528, 0.5, 0.8319]], "relaxed_in": "r²SCAN+rVV10", "starting_structure": "a calculated one from the Alexandria database"}}, "values": {"exfoliation_energy_meV_per_Å2": 42.7, "exfoliation_energy_meV_per_atom": 198, "layer_band_gap_eV": 0.0, "layer_states_at_fermi_level_per_eV_per_atom": 0.34, "layer_work_function_eV": 5.11, "layer_magnetic_order": "none", "layer_thickness_between_outermost_nuclei_Å": 2.99, "layer_strain_when_freed_percent": {"least": -4.7, "greatest": -4.6}, "layer_spacing_in_the_crystal_Å": 5.25, "shortest_contact_between_layers_Å": 3.26}, "ground_state": {"method": "r²SCAN+rVV10", "program": "dft", "energy_above_hull_meV_per_atom": 3, "magnetic_order": "none"}, "run_times": {"this_property": ["r²SCAN+rVV10 single point, 15 runs (6 atoms): from 13 s to 28 s (both of those: 1,456 k-points) on 16 vCPUs (AMD EPYC), summing to 5.0 min.", "r²SCAN+rVV10 single point, 2 runs (6 atoms, cell with vacuum): 25 s (135 k-points) and 28 s (112 k-points) on 4 vCPUs (AMD EPYC).", "r²SCAN+rVV10 relaxation in a fixed cell, 7 runs (6 atoms, 112 k-points, cell with vacuum): from 12 s to 14 s (both of those: 4 steps) on 16 vCPUs (AMD EPYC), summing to 95 s.", "r²SCAN+rVV10 single point with band energies (6 atoms, 135 k-points, bands at 161 k-points, cell with vacuum): 13 s on 16 vCPUs (AMD EPYC).", "Together these used 1.9 vCPU-hours."]}}